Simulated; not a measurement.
{"formula": "Y2MnCu3Ga4", "space_group": "P-4m2", "property": "electric field gradients and quadrupole couplings", "method": {"name": "r²SCAN", "program": "dft", "known_error": "In our tests on 74 crystals, none a known magnet or with a U, 83 quadrupole couplings lay typically 10% from the measured ones, but small ones can be far off, and in four salts with nearly degenerate d orbitals Fe's Mössbauer splittings were mostly 1.6 to 3 times too large."}, "notes": ["The gradients are those of the magnetic state, whose order, uneven filling of the orbitals or slight distortion can give a site a gradient or an asymmetry that the structure's symmetry forbids. An NQR line leaves out the hyperfine field of that order, which would split it.", "The remaining notes are on the crystal's structure and ground state.", "r²SCAN can give a metal moments that are too large, or that the real one lacks, and can choose the wrong order."], "caution": "Some of these results are doubtful; see the notes after them.", "structure": {"cell": {"a": 4.048, "c": 10.489}, "sites": [["Y", "2g", 0, 0.5, 0.2551], ["Mn", "1a", 0, 0, 0], ["Cu", "1b", 0.5, 0.5, 0], ["Cu", "2g", 0, 0.5, 0.632], ["Ga", "1c", 0.5, 0.5, 0.5], ["Ga", "1d", 0, 0, 0.5], ["Ga", "2g", 0, 0.5, 0.8585]], "relaxed_in": "r²SCAN", "starting_structure": "a calculated one from the Alexandria database"}, "values": {"sites": null}, "ground_state": {"method": "r²SCAN", "program": "dft", "energy_above_hull_meV_per_atom": 25, "magnetic_order": "antiferromagnetic"}, "notes_on_the_results": {"notes": ["The gradients are for atoms at rest. Vzz is the tensor's principal value of largest size, in 10²¹ V/m², and η its asymmetry. C_Q is the size of eQVzz/h, for ⁶³Cu, which has spin 3/2 and Q = −220 mb (Stone, IAEA, INDC(NDS)-0833, 2021). A site's number counts its element's sites in the structure's order. None is given as a value, since a gradient at Cu didn't settle.", "At Cu1, Vzz = +0.46 along c and η = 0, so ⁶³Cu has C_Q = 2.44 MHz and its NQR line at 1.22 MHz. A coarser mesh of k-points changes it by 14%.", "The gradient at Cu2 didn't settle, since its Vzz of about −0.20 changes by 0.12 on a coarser mesh of k-points.", "By Löwdin's projections, Cu1's d orbitals hold 9.68 electrons, and dxy + dx²−y² − (dxz + dyz)/2 − dz² is 0.00, with z along the axis of Vzz. These counts move charge from anions to cations, so they compare only between sites with like neighbours, and to about 0.03 electron. A positive imbalance makes Vzz more positive, but uneven p orbitals, which aren't counted, often outweigh it.", "Vzz at other sites: Y +3.38, Mn −1.49, Ga1 −4.45, Ga2 −4.86, Ga3 −2.96 (with η = 0.98, so of unsure sign).", "At another element's site that isn't called unsure, a coarser mesh of k-points may change the gradient by up to a quarter, or by 0.04 × 10²¹ V/m² where it is small."]}, "run_times": {"this_property": ["r²SCAN single point with electric field gradients, 2 runs (20 atoms, spin-polarised): 1.7 min (288 k-points) and 2.9 min (512 k-points) on 16 vCPUs (AMD EPYC).", "r²SCAN single point (20 atoms, 288 k-points, spin-polarised): 2.3 min on 16 vCPUs (AMD EPYC).", "Together these used 1.8 vCPU-hours."]}}